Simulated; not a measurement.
{"formula": "TlYBr4", "space_group": "C2/m", "property": "electric field gradients and quadrupole couplings", "method": {"name": "r²SCAN+rVV10", "program": "dft", "known_error": "In our tests on 74 crystals, 83 quadrupole couplings of various elements lay typically 10% from the measured ones, and within 25% four times in five, though small ones can be far off."}, "notes": ["The gradients are for atoms at rest. Vzz is the tensor's principal value of largest size. A coupling is the size of eQVzz/h, for the isotope's tabulated quadrupole moment Q (Stone, IAEA, INDC(NDS)-0833, 2021). A site's number counts its element's sites in the structure's order.", "Spin–orbit coupling is left out, which can move the gradients at and beside Tl. In our tests it moved some heavy elements' by next to nothing, and Bi's in Bi₂Se₃ by over half.", "We haven't compared a gradient at Tl with measurement, so the known error doesn't cover it.", "The remaining notes are on the crystal's structure and ground state.", "The gap of a halide in r²SCAN+rVV10 is typically 25 to 35% too narrow, by our tests."], "caution": "Some of these results are doubtful; see the notes after them.", "values": {"sites": {"Tl": {"Vzz_1e21_V_per_m2": -9.36, "asymmetry": 0.84}, "Y": {"Vzz_1e21_V_per_m2": -6.42, "asymmetry": 0.62}, "Br1": {"Vzz_1e21_V_per_m2": -9.21, "asymmetry": 0.6, "Vzz_axis": "at 83° to its shortest bond (to Y)", "isotope": "79Br", "quadrupole_coupling_size_MHz": 68.8, "highest_NQR_line_MHz": 36.4}, "Br2": {"Vzz_1e21_V_per_m2": -5.48, "asymmetry": 0.87, "Vzz_axis": "along b", "isotope": "79Br", "quadrupole_coupling_size_MHz": 40.9, "highest_NQR_line_MHz": 22.9}}}, "structure": {"cell": {"a": 12.388, "b": 4.206, "c": 8.294, "beta": 105.35}, "sites": [["Tl", "2a", 0, 0, 0], ["Y", "2d", 0, 0.5, 0.5], ["Br", "4i", 0.1255, 0, 0.4083], ["Br", "4i", 0.3625, 0, 0.1798]], "relaxed_in": "r²SCAN+rVV10", "starting_structure": "a calculated one from the Alexandria database"}, "ground_state": {"method": "r²SCAN+rVV10", "program": "dft", "energy_above_hull_meV_per_atom": 57, "magnetic_order": "none"}, "notes_on_the_results": {"notes": ["By Löwdin's projections, Br1's p orbital along the axis of Vzz holds 1.83 electrons, and the two across it 1.77 each on average; Br2's p orbital along the axis of Vzz holds 1.83 electrons, and the two across it 1.79 each on average. These counts move charge from anions to cations, so they compare only between sites with like neighbours, and to about 0.03 electron. In our tests an imbalance of under 0.2 electron followed the gradient poorly.", "Where the asymmetry is near 1, Vzz's sign and axis say little."]}, "run_times": {"this_property": ["r²SCAN+rVV10 single point with electric field gradients (6 atoms, 200 k-points): 21 s on 4 vCPUs (Intel Xeon).", "r²SCAN+rVV10 single point (6 atoms, 200 k-points): 27 s on 4 vCPUs (Intel Xeon).", "Together these used 3.2 vCPU-minutes."]}}